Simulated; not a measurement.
{"formula": "Ag5Te2Se2", "space_group": "C2/m", "property": "Bader charges", "method": {"name": "r²SCAN+rVV10, with Bader's analysis of the density", "program": "our DFT code", "known_error": "In our tests on over 100 crystals, our DFT code's and VASP's mean charges of an element differed by 0.01 e in the median, and by about 0.3 e at most, in perchlorates, where our DFT code's match a calculation with all the electrons."}, "notes": ["A Bader charge is not an oxidation state: in a salt it's usually smaller, and in an alloy it also counts how the atoms share the space.", "Our own script averages the atoms' charges, and gives any maximum of the density on a bond between two like atoms of a non-metal or metalloid to those atoms.", "Electrons between the atoms, as in an electride, count as an atom's unless the density has a maximum there.", "The values leave out spin–orbit coupling."], "values": {"mean_charges_e": {"Ag": 0.26, "Te": -0.08, "Se": -0.56}, "mean_basin_volumes_Å3": {"Ag": 19.8, "Te": 30.7, "Se": 27.4}}, "structure": {"cell": {"a": 17.057, "b": 4.545, "c": 5.579, "beta": 94.9}, "sites": [["Ag", "2a", 0, 0, 0], ["Ag", "4i", 0.1526, 0, 0.6819], ["Ag", "4i", 0.2995, 0, 0.9774], ["Te", "4i", 0.4535, 0, 0.286], ["Se", "4i", 0.1589, 0, 0.2159]], "relaxed_in": "r²SCAN+rVV10", "starting_structure": "a calculated one from the Alexandria database"}, "ground_state": {"method": "r²SCAN+rVV10", "program": "our DFT code", "energy_above_hull_meV_per_atom": 93, "magnetic_order": "none"}, "run_times": {"this_property": ["Our DFT code, r²SCAN+rVV10 single point with Bader charges (9 atoms, 392 k-points): 11 s on 16 vCPUs (AMD EPYC)."]}}